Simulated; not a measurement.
{"formula": "C30H28N6NiO4S2", "space_group": "P-1", "property": "relaxed structure and formation energy", "method": {"name": "r²SCAN+rVV10", "program": "dft", "known_error": "On molecular and organic crystals with hydrogen in our tests, none with a Hubbard U, it put 14 formation energies 0.1 eV per atom below their measured enthalpies, and made volumes 5% too small, on average. Its competing phases and elements may have used any of our builds. Put on one zero, their energies agreed within 0.13 meV per atom in nine of ten, but about one magnetic run in fifty ended in another state."}, "notes": ["The hull is built from a list of measured and predicted phases of these elements, in the same method. Most of those were relaxed by a learned potential and then loosely by DFT, which in a few left the potential's cell as it was.", "In our tests the cohesive energies of 22 transition metals missed by 0.4 eV per atom on average, and a compound carries its elements' errors in proportion.", "The formation energy leaves out zero-point energy, which matters with so much hydrogen, and in our tests those of compounds rich in N–H bonds lay 0.06 to 0.19 eV per atom below their measured enthalpies.", "The cohesive energy is relative to free atoms, and not to free molecules.", "An organic compound can lie far above the hull and still keep, since its bonds change only over high barriers.", "The groups are judged by their atoms' distances, and leave out bonds to metals.", "A label such as N1 counts that element's sites, in the structure's order.", "The formation energy is relative to N₂ molecules, H₂ molecules, ferromagnetic fcc Ni, graphite, O₂ molecules and orthorhombic S₈.", "Our list of phases has no other structure of this formula, so none was compared."], "caution": "Some of these results are doubtful; see the notes after them.", "values": {"formation_energy_eV_per_atom": -0.093, "energy_above_hull_meV_per_atom": 245, "cohesive_energy_eV_per_atom": 4.99, "band_gap_eV": 1.62, "gap_is_direct": false, "least_direct_gap_eV": 1.65, "density_g_per_cm3": 1.62, "volume_Å3_per_atom": 9.51, "magnetic_order": "none", "covalent_groups_of_non_metals_per_formula_unit": {"C15H14N3O2S": 2}, "dimensions_of_bonding": 0, "is_polar": false, "nearest_neighbours_Å": {"H–O": 0.97, "N–H": 1.01, "H–C": 1.08, "N–C": 1.3, "C–O": 1.36, "C–C": 1.38, "C–S": 1.73, "N–Ni": 1.91}, "neighbours": {"N1": "1 C at 1.30 Å, 1 N at 1.39 Å (C–N–N 116°) and 1 Ni at 1.91 Å", "N2": "1 C at 1.31 Å and 1 N at 1.39 Å (C–N–N 111°)", "N3": "1 H at 1.01 Å and 2 C at 1.36 and 1.40 Å (C–N–C 131°)", "H1, H2, H3, H4, H6, H7, H8, H9, H10, H11, H13 and H14": "1 C at 1.08 to 1.09 Å", "H5": "1 O at 0.97 Å, facing 1 N at 2.32 Å (O–H···N 127°)", "H12": "1 N at 1.01 Å, facing 1 O at 2.11 Å (N–H···O 156°)", "Ni": "2 N at 1.91 Å (180° apart) and 2 S at 2.16 Å [NiN₂S₂ square, angles 85 to 95°]", "C1, C5, C6, C11, C12, C13, C14 and C15": "1 H at 1.08 Å and 2 C at 1.38 to 1.41 Å (C–C–C 119 to 122°)", "C2 and C9": "1 O at 1.36 Å and 2 C at 1.38 to 1.41 Å", "C3": "1 H at 1.08 Å, 1 N at 1.30 Å and 1 C at 1.44 Å (N–C–C 132°)", "C4": "3 H at 1.09 Å and 1 O at 1.42 Å", "C7": "3 C (1 at 1.40, 1 at 1.41 and 1 at 1.44 Å)", "C8": "2 N at 1.31 and 1.36 Å (123° apart) and 1 S at 1.73 Å", "C10": "2 C at 1.40 Å and 1 N at 1.40 Å", "O1": "2 C at 1.36 and 1.42 Å (117° apart)", "O2": "1 H at 0.97 Å and 1 C at 1.36 Å", "S": "1 C at 1.73 Å and 1 Ni at 2.16 Å (C–S–Ni 96°)"}, "lowest_mixture_of_other_formulas": [{"formula": "C", "share_of_atoms": 0.422}, {"formula": "NH3·H2O", "space_group": "Pbca", "share_of_atoms": 0.394, "formation_energy_eV_per_atom": -0.675}, {"formula": "(NH4)2S", "space_group": "Fm-3m", "share_of_atoms": 0.155, "formation_energy_eV_per_atom": -0.377, "structure_is_from": "OQMD"}, {"formula": "NiS", "space_group": "P6_3/mmc", "share_of_atoms": 0.028, "formation_energy_eV_per_atom": -0.506}], "energy_above_that_mixture_meV_per_atom": 245}, "structure": {"cell": {"a": 6.749, "b": 7.454, "c": 14.082, "alpha": 99.85, "beta": 92.76, "gamma": 103.81}, "sites": [["N", "2i", 0.0435, 0.8466, 0.0907], ["N", "2i", 0.0591, 0.155, 0.8264], ["N", "2i", 0.3506, 0.0811, 0.7639], ["H", "2i", 0.0588, 0.4383, 0.7832], ["H", "2i", 0.0321, 0.12, 0.6487], ["H", "2i", 0.0655, 0.2181, 0.49], ["H", "2i", 0.115, 0.5186, 0.6289], ["H", "2i", 0.2008, 0.0812, 0.2656], ["H", "2i", 0.2349, 0.758, 0.6233], ["H", "2i", 0.2515, 0.7449, 0.016], ["H", "2i", 0.2714, 0.6705, 0.7307], ["H", "2i", 0.2842, 0.7084, 0.4723], ["H", "2i", 0.3186, 0.8146, 0.3168], ["H", "2i", 0.4056, 0.3089, 0.4291], ["H", "2i", 0.4711, 0.0292, 0.7803], ["H", "2i", 0.4701, 0.5909, 0.0579], ["H", "2i", 0.454, 0.6769, 0.8757], ["Ni", "1a", 0, 0, 0], ["C", "2i", 0.0717, 0.5088, 0.1965], ["C", "2i", 0.1181, 0.3632, 0.2348], ["C", "2i", 0.1634, 0.7325, 0.0778], ["C", "2i", 0.1627, 0.663, 0.6693], ["C", "2i", 0.181, 0.1566, 0.6219], ["C", "2i", 0.2015, 0.2135, 0.5329], ["C", "2i", 0.1976, 0.5904, 0.1302], ["C", "2i", 0.2182, 0.0846, 0.8332], ["C", "2i", 0.2882, 0.2946, 0.2075], ["C", "2i", 0.3549, 0.1457, 0.6763], ["C", "2i", 0.3705, 0.5242, 0.1067], ["C", "2i", 0.3922, 0.2628, 0.4979], ["C", "2i", 0.4165, 0.3785, 0.145], ["C", "2i", 0.4351, 0.7479, 0.4473], ["C", "2i", 0.4534, 0.8077, 0.3597], ["O", "2i", 0.0103, 0.2733, 0.2994], ["O", "2i", 0.3275, 0.1478, 0.2438], ["S", "2i", 0.2803, 0.9961, 0.9333]], "relaxed_in": "r²SCAN+rVV10", "before_relaxation": {"source": "a measured one from the Crystallography Open Database", "space_group": "P-1", "cell": {"a": 6.808, "b": 7.557, "c": 14.39, "alpha": 98.51, "beta": 92.06, "gamma": 102.7}, "sites": [["N", "2i", 0.0427, 0.8441, 0.0893], ["N", "2i", 0.0623, 0.1599, 0.8283], ["N", "2i", 0.3489, 0.0838, 0.766], ["H", "2i", 0.0448, 0.4461, 0.7874], ["H", "2i", 0.0463, 0.1211, 0.6537], ["H", "2i", 0.0662, 0.2126, 0.5054], ["H", "2i", 0.1184, 0.5345, 0.6363], ["H", "2i", 0.2174, 0.0896, 0.2635], ["H", "2i", 0.2312, 0.7396, 0.6264], ["H", "2i", 0.239, 0.737, 0.0244], ["H", "2i", 0.2577, 0.6638, 0.7231], ["H", "2i", 0.3303, 0.7112, 0.4701], ["H", "2i", 0.3484, 0.8058, 0.3236], ["H", "2i", 0.3767, 0.2975, 0.4432], ["H", "2i", 0.444, 0.043, 0.7809], ["H", "2i", 0.4538, 0.576, 0.0637], ["H", "2i", 0.474, 0.6693, 0.8714], ["Ni", "1a", 0, 0, 0], ["C", "2i", 0.0702, 0.5083, 0.195], ["C", "2i", 0.115, 0.3636, 0.2334], ["C", "2i", 0.1613, 0.7309, 0.0773], ["C", "2i", 0.1634, 0.6609, 0.6695], ["C", "2i", 0.1738, 0.1543, 0.6284], ["C", "2i", 0.1862, 0.2095, 0.5403], ["C", "2i", 0.1955, 0.5875, 0.1297], ["C", "2i", 0.2187, 0.0877, 0.8354], ["C", "2i", 0.2829, 0.2951, 0.2069], ["C", "2i", 0.3477, 0.148, 0.679], ["C", "2i", 0.3662, 0.5206, 0.1065], ["C", "2i", 0.3691, 0.2596, 0.5033], ["C", "2i", 0.4096, 0.3751, 0.1449], ["C", "2i", 0.458, 0.7461, 0.4453], ["C", "2i", 0.4686, 0.8019, 0.3581], ["O", "2i", 0.0064, 0.274, 0.2975], ["O", "2i", 0.3234, 0.1484, 0.2441], ["S", "2i", 0.281, 0.9967, 0.9331]]}}, "measured": ["Measured at 200 K: a = 6.808 Å, b = 7.557 Å, c = 14.390 Å, α = 98.51°, β = 92.06° and γ = 102.70° (Acta Crystallographica E, 2014; COD 2239514). The relaxed volume is 5.3% smaller. In the measured cell, the relaxed fractional coordinates put every atom but H within 0.18 Å of its measured place, and every H within 0.32 Å. A measured place of H is often rough, above all where it was found with X-rays, which hardly see H and put it too near the atom that it is bonded to."], "notes_on_the_results": {"notes": ["DFT reaches this structure both by itself and after a learned potential has taken the relaxation's first steps. No distortion of lower symmetry was looked for, except any that an order of spins or orbitals brings, so the crystal may be unstable against one.", "Its volume ends 5% smaller than in the measured structure from which it began. The calculation leaves out thermal and zero-point expansion.", "The strongest bonds, judged by their lengths, form separate NiC₃₀O₄N₆H₂₈S₂ groups, and the shortest contact between those is H–H at 2.06 Å. Between atoms other than H it is C–O at 3.01 Å.", "No moments survive from a start with parallel spins.", "The band gap is indirect, from the zone-boundary point k = (0, 0, 0.5) to the zone-boundary point k = (0.5, 0, 0). The least direct gap lies at the zone-boundary point k = (0.5, 0, −0.5). Here k is in the reciprocal axes of the conventional cell.", "In our tests on crystals of molecules, so narrow a gap in r²SCAN+rVV10 was typically 40 to 50% narrower than HSE06's."]}, "run_times": {"relaxation_and_ground_state": ["The learned potential PET-OMat, first guess at the structure, which DFT may not use (71 atoms): 39 s on 4 vCPUs (Intel Xeon).", "r²SCAN+rVV10 single point, 2 runs (71 atoms, spin-polarised): 12 s (12 k-points) and 37 s (18 k-points) on 16 vCPUs.", "r²SCAN+rVV10 relaxation, 4 runs (71 atoms): from 23 s (18 k-points, 2 steps) to 60 s (72 k-points, 2 steps) on 16 vCPUs, summing to 2.7 min.", "r²SCAN+rVV10 single point with band energies, 2 runs (71 atoms, 18 k-points): 26 s (bands at 21 k-points) and 63 s (bands at 71 k-points) on 16 vCPUs (Intel Xeon).", "Together these used 83 vCPU-minutes."]}}